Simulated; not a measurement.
{"material": "amorphous C₅₃Si₄₇ at 2.746 g/cm³", "family": "covalent amorphous films", "design": {"base": "C", "second": "Si", "second_percent": 47, "third": null, "third_percent": 0, "fourth": null, "fourth_percent": 0, "packing": 105}, "nominal_atomic_percent": {"C": 53.0, "Si": 47.0}, "method": "One cell of this glass, which learned potentials quenched from the melt and DFT then relaxed. One cell's values scatter about the glass's. Springs hindered gas molecules from forming while it was hot, and where there is Si they also hinder any O from bonding to C or H. The density is an input. So fast a quench leaves far more dangling bonds than a real film has, and the composition may really crystallise or unmix. VASP then calculated the cells in r²SCAN+rVV10 at one k-point, without spin. A cell counts as relaxed if no force is over 0.15 eV/Å. A learned potential proposes how the ions follow a strain or a field, and directions in which it slides are pinned. That can leave one cell's modulus a fifth too high. The moduli are Voigt's averages, an upper bound. Neighbours are counted within 0.4 Å of the sum of their covalent radii but not across four-membered rings, and their means are over the atoms other than hydrogen. The mean bond length averages each kind of bond's median, and leaves out bonds to hydrogen. The formation energy is from the elements' crystals and molecules, whose runs had their own cutoff and k-meshes, with no correction. The electrons' responses are plain r²SCAN's. The spectrum is of independent electrons on a finer mesh, with the empty bands raised by HSE06's shift. The index is at 633 nm, from ε∞ in a finite field, with that spectrum's dispersion. A defect's absorption can pull a cell's index below √ε∞.", "check_against_measurements": {"summary": "Against measurements on deposited films, at their measured densities, this method's mean error, and its root-mean-square error in a change, were: Young's modulus 15% high and 31% (9 cases, and 4 with no value); index 31% high and 76% (10 cases, and 7 with no value); dielectric constant κ 4% low and 23% (13 cases, and 1 with no value). Over amorphous materials of all sorts, they were 1% high and 2% for 50 bond lengths, and 1% high and 13% for 53 coordination numbers. The index did no better than predicting no change. No formation energy or thermal conductivity was compared.", "properties": {"Young's modulus": {"bar": "missed, with an error in a change of 31%, against a bar of 22% and 143% for predicting no change", "least_change_taken_as_resolved": "37%"}, "dielectric constant κ": {"bar": "missed, with an error in a change of 23%, against a bar of 15% and 40% for predicting no change", "least_change_taken_as_resolved": "27%"}, "mean bond length": {"bar": "missed, with an error in a change of 2.7% among films, against a bar of 2% and 22% for predicting no change", "least_change_taken_as_resolved": "4%"}, "mean coordination number": {"bar": "missed, with an error in a change of 13% (15% among films), against a bar of 10% and 69% for predicting no change", "least_change_taken_as_resolved": "17%"}}, "failed": {"refractive index": "an error in a change of 76%, against a bar of 3.5% and 18% for predicting no change"}}, "atoms_in_the_cell": {"C": 53, "Si": 47}, "density_g_per_cm3": 2.746, "youngs_modulus_gpa": 277.43, "mean_coordination": 3.9, "mean_bond_length_angstrom": 1.916, "formation_energy_ev_per_atom": 0.221, "pressure_gpa": -11.353, "bulk_modulus_gpa": 133.273, "shear_modulus_gpa": 120.302, "failures": [], "structure_from_the_learned_potential": {"cubic_cell_side_angstrom": 10.577, "positions_angstrom": {"C": [[8.71, 2.201, 5.689], [4.498, 9.321, 2.562], [5.402, 0.725, 9.86], [9.484, 5.23, 8.936], [7.992, 0.315, 8.583], [4.022, 6.562, 2.142], [0.77, 7.267, 8.961], [9.735, 8.759, 3.444], [6.212, 1.742, 6.833], [3.687, 1.84, 3.226], [6.704, 4.804, 6.963], [3.608, 4.632, 4.729], [9.35, 7.118, 6.129], [1.572, 4.46, 9.545], [3.144, 2.96, 7.245], [9.674, 0.521, 0.52], [10.371, 10.331, 6.284], [7.313, 9.1, 1.049], [10.411, 0.766, 1.977], [4.151, 7.644, 5.022], [1.296, 10.163, 9.202], [6.668, 4.216, 3.029], [10.105, 6.207, 1.206], [4.091, 3.952, 10.476], [8.317, 8.178, 9.145], [8.487, 6.073, 1.061], [5.638, 1.072, 0.605], [1.905, 10.008, 4.109], [9.423, 1.667, 2.987], [1.079, 1.582, 1.753], [9.621, 4.797, 3.823], [0.175, 2.102, 8.175], [3.509, 8.42, 10.14], [2.225, 8.382, 6.682], [7.491, 9.108, 6.062], [5.976, 4.173, 1.841], [6.585, 3.165, 4.098], [5.229, 8.864, 7.992], [5.922, 6.328, 9.949], [1.506, 1.907, 0.507], [6.935, 3.338, 9.698], [1.141, 2.547, 4.761], [1.813, 4.224, 2.212], [6.278, 5.941, 6.172], [0.997, 5.083, 6.606], [4.429, 10.56, 5.536], [7.082, 7.325, 3.613], [3.68, 6.029, 7.821], [6.954, 10.517, 3.566], [2.594, 0.208, 8.636], [9.592, 3.526, 0.848], [1.331, 6.745, 3.956], [1.43, 8.583, 1.479]], "Si": [[2.739, 5.539, 3.236], [7.94, 8.906, 2.888], [5.957, 10.274, 1.879], [6.449, 4.827, 8.74], [6.327, 10.468, 5.399], [7.864, 1.506, 3.958], [3.671, 0.062, 3.756], [7.197, 9.222, 7.919], [4.612, 7.319, 8.971], [3.309, 4.344, 8.712], [2.017, 2.525, 3.063], [4.637, 2.976, 4.27], [9.384, 1.122, 7.175], [3.362, 8.267, 1.441], [8.825, 2.03, 1.263], [1.218, 9.73, 7.401], [0.295, 7.405, 2.472], [9.391, 8.923, 5.454], [4.955, 5.435, 0.858], [2.221, 3.845, 5.814], [5.098, 7.646, 3.395], [2.001, 1.598, 7.612], [4.139, 8.934, 6.418], [0.395, 1.113, 9.842], [8.515, 4.463, 10.37], [10.552, 5.903, 5.163], [2.315, 3.601, 0.462], [4.48, 1.832, 6.266], [10.488, 4.565, 2.083], [6.647, 1.621, 8.664], [1.573, 8.574, 10.106], [5.637, 2.949, 0.501], [1.203, 0.705, 5.377], [0.358, 5.833, 10.046], [7.409, 7.236, 5.53], [7.907, 5.661, 2.933], [4.213, 9.964, 9.208], [7.115, 3.175, 5.998], [9.509, 7.019, 8.186], [1.916, 6.68, 7.544], [9.913, 2.94, 4.385], [0.608, 9.807, 2.748], [8.465, 9.898, 10.239], [4.457, 6.0, 5.917], [2.268, 8.165, 4.819], [7.445, 7.385, 0.072], [0.26, 4.073, 8.209]]}}, "structure_relaxed_by_dft": {"cubic_cell_side_angstrom": 10.577, "positions_angstrom": {"C": [[8.745, 2.168, 5.685], [4.485, 9.315, 2.578], [5.356, 0.727, 9.855], [9.474, 5.235, 8.9], [7.988, 0.313, 8.593], [4.024, 6.568, 2.146], [0.774, 7.261, 8.96], [9.742, 8.763, 3.448], [6.239, 1.735, 6.824], [3.703, 1.864, 3.234], [6.627, 4.779, 6.947], [3.627, 4.661, 4.738], [9.371, 7.121, 6.114], [1.574, 4.451, 9.536], [3.151, 2.968, 7.255], [9.662, 0.543, 0.513], [10.399, 10.31, 6.316], [7.31, 9.101, 1.049], [10.436, 0.771, 1.991], [4.15, 7.654, 5.031], [1.24, 10.148, 9.214], [6.67, 4.198, 3.04], [10.087, 6.23, 1.193], [4.106, 3.966, 10.471], [8.314, 8.182, 9.148], [8.471, 6.051, 1.046], [5.635, 1.053, 0.6], [1.906, 10.027, 4.121], [9.439, 1.672, 2.985], [1.097, 1.583, 1.752], [9.61, 4.804, 3.811], [0.171, 2.102, 8.165], [3.492, 8.423, 10.149], [2.225, 8.347, 6.682], [7.481, 9.082, 6.061], [5.972, 4.162, 1.849], [6.62, 3.121, 4.087], [5.229, 8.857, 7.994], [5.888, 6.333, 9.957], [1.541, 1.898, 0.508], [6.946, 3.351, 9.69], [1.15, 2.585, 4.739], [1.823, 4.244, 2.197], [6.287, 5.926, 6.23], [1.005, 5.087, 6.607], [4.416, 10.575, 5.555], [7.089, 7.318, 3.602], [3.678, 6.036, 7.831], [6.95, 10.502, 3.573], [2.561, 0.148, 8.538], [9.643, 3.579, 0.796], [1.334, 6.739, 3.953], [1.431, 8.578, 1.49]], "Si": [[2.749, 5.554, 3.238], [7.946, 8.906, 2.887], [5.936, 10.252, 1.883], [6.173, 4.755, 8.767], [6.315, 10.468, 5.421], [7.883, 1.479, 3.962], [3.673, 0.068, 3.763], [7.191, 9.215, 7.926], [4.59, 7.342, 8.991], [3.306, 4.349, 8.696], [2.024, 2.543, 3.055], [4.652, 3.002, 4.297], [9.4, 1.097, 7.188], [3.352, 8.267, 1.449], [8.961, 2.091, 1.264], [1.218, 9.66, 7.451], [0.283, 7.408, 2.48], [9.408, 8.931, 5.456], [4.963, 5.454, 0.866], [2.227, 3.858, 5.815], [5.099, 7.647, 3.398], [1.987, 1.586, 7.547], [4.123, 8.943, 6.437], [0.412, 1.13, 9.828], [8.496, 4.474, 10.315], [10.569, 5.907, 5.156], [2.322, 3.596, 0.448], [4.486, 1.864, 6.281], [10.505, 4.605, 2.081], [6.654, 1.622, 8.667], [1.568, 8.574, 10.114], [5.63, 2.944, 0.508], [1.243, 0.747, 5.412], [0.344, 5.822, 10.024], [7.467, 7.234, 5.488], [7.898, 5.648, 2.923], [4.176, 9.956, 9.19], [7.169, 3.123, 5.964], [9.508, 7.023, 8.178], [1.905, 6.668, 7.543], [9.928, 2.961, 4.386], [0.622, 9.804, 2.753], [8.46, 9.891, 10.235], [4.385, 6.028, 5.963], [2.261, 8.174, 4.816], [7.431, 7.374, 0.06], [0.255, 4.058, 8.199]]}}, "run_times": ["melt and quenches on learned NEPs in LAMMPS, and an anneal on PET-MAD-S 1.6, 6 runs (100 atoms): 4,936 to 5,746 s each on 4 vCPUs (AMD EPYC).", "r²SCAN+rVV10 relaxation in VASP, 5 runs (100 atoms): 515 to 821 s each on 16 vCPUs (AMD EPYC).", "a step, with no result, 3 runs: 54 to 62 s each on 16 vCPUs (AMD EPYC, Intel Xeon).", "r²SCAN+rVV10 elastic constants in VASP, 5 runs (100 atoms): 575 to 964 s each on 16 vCPUs (AMD EPYC).", "HSE06 levels in VASP, 3 runs (100 atoms): 99 to 679 s each on 16 vCPUs (AMD EPYC).", "r²SCAN optical spectrum in VASP, 3 runs (100 atoms): 571 to 1,218 s each on 16 vCPUs (AMD EPYC)."]}